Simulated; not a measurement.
{"formula": "MoNi5", "space_group": "P-62m", "property": "Bader charges", "method": {"name": "r²SCAN, with Bader's analysis of the density", "program": "our DFT code", "known_error": "In our tests on over 100 crystals, our DFT code's and VASP's mean charges of an element differed by 0.01 e in the median, and by about 0.3 e at most, in perchlorates, where our DFT code's match a calculation with all the electrons."}, "notes": ["Sites are numbered by element in the order of the structure's list, and are given only where an element's atoms differ by 0.05 e or more.", "A Bader charge is not an oxidation state: in a salt it's usually smaller, and in an alloy it also counts how the atoms share the space.", "Our own script averages the atoms' charges, and gives any maximum of the density on a bond between two like atoms of a non-metal or metalloid to those atoms.", "Electrons between the atoms, as in an electride, count as an atom's unless the density has a maximum there."], "caution": "The crystal's structure or ground state is in some doubt; see the notes after the results.", "values": {"mean_charges_e": {"Mo": 0.77, "Ni": -0.15}, "charges_of_unlike_sites_e": {"Ni1": -0.22, "Ni2": -0.11}, "mean_basin_volumes_Å3": {"Mo": 12.8, "Ni": 10.9}}, "structure": {"cell": {"a": 4.36, "c": 4.076}, "sites": [["Mo", "1a", 0, 0, 0], ["Ni", "2c", "1/3", "2/3", 0], ["Ni", "3g", 0.3435, 0, 0.5]], "relaxed_in": "r²SCAN", "starting_structure": "a calculated one from the Alexandria database"}, "ground_state": {"method": "r²SCAN", "program": "our DFT code", "energy_above_hull_meV_per_atom": 44, "magnetic_order": "ferromagnetic", "kind_of_order_is_decided_in_this_method": false}, "notes_on_the_results": {"notes": ["The remaining notes are on the crystal's structure and ground state.", "The magnetic order is undecided, since the lowest states are too close to rank with confidence. DFT often gives a metal weak moments that the real one lacks, so this one's may not be real."]}, "run_times": {"this_property": ["Our DFT code, r²SCAN single point with Bader charges (6 atoms, 12×12×12 k-mesh, spin-polarised): 2.5 min on 4 vCPUs (AMD EPYC)."]}}